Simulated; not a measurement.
{"formula": "AgCuIrO4", "space_group": "Imma", "property": "Mössbauer parameters", "of": {"nucleus": "193Ir"}, "method": {"name": "r²SCAN", "program": "dft", "known_error": "These runs use the DFT code's usual PAW data, as the ground state did."}, "notes": ["The hyperfine field rests on the calculated magnetic order, leaves out its orbital and dipolar parts, which can be as large, and isn't given as a value. It has hardly been tested at this nucleus, and may be several times off.", "Spin–orbit coupling is left out, which can move the gradients at and beside Ir. In our tests it moved some heavy elements' by next to nothing, and Bi's in Bi₂Se₃ by over half.", "The gradients are those of the magnetic state, whose order, uneven filling of the orbitals or slight distortion can give a site a gradient or an asymmetry that the structure's symmetry forbids.", "The gradient at Ir depends on how its open d shell is filled, which spin–orbit coupling, left out here, can change. In our tests on four salts of Fe with nearly degenerate d orbitals, the splittings were mostly 1.6 to 3 times too large.", "The remaining notes are on the crystal's structure and ground state.", "The magnetic orders were compared without spin–orbit coupling, which is strong on Ir, and can change which is lowest.", "r²SCAN+U can choose the wrong magnetic order, or give one to a crystal that really has none."], "caution": "The crystal's structure or ground state is in some doubt; see the notes after the results.", "structure": {"cell": {"a": 5.659, "b": 6.187, "c": 9.848}, "sites": [["Ag", "4e", 0, 0.25, 0.6707], ["Cu", "4c", 0.25, 0.25, 0.25], ["Ir", "4a", 0, 0, 0], ["O", "8h", 0, 0.0452, 0.1977], ["O", "8i", 0.2187, 0.25, 0.9881]], "relaxed_in": "r²SCAN+U (U = 3 eV on Cu)", "starting_structure": "a calculated one from the Alexandria database"}, "values": {"sites": {"Ir": {"isomer_shift_mm_per_s": -0.23, "quadrupole_splitting_mm_per_s": 2.68, "Vzz_1e21_V_per_m2": 16.0, "asymmetry": 0.74, "Vzz_axis": "at 16° to its shortest bond (to O)", "contact_hyperfine_field_T": null}}}, "ground_state": {"method": "r²SCAN+U", "program": "dft", "energy_above_hull_meV_per_atom": 48, "magnetic_order": "ferrimagnetic"}, "notes_on_the_results": {"notes": ["The parameters are for atoms at rest. Velocities are for the γ ray of 73 keV. They are calculated without the U, on the structure and in the magnetic order that r²SCAN+U gave. The splitting has the sign of eQVzz, for the ground level's tabulated quadrupole moment Q of +751 mb (Stone, IAEA, INDC(NDS)-0833, 2021).", "At Ir the calculation gives a contact hyperfine field of −36.4 T, counted as positive along the crystal's net spin moment.", "By Löwdin's projections in the DFT code, Ir's d orbitals hold 6.87 electrons, and dxy + dx²−y² − (dxz + dyz)/2 − dz² is +0.22, with z along the axis of Vzz. These counts move charge from anions to cations, so they compare only between sites with like neighbours, and to about 0.03 electron. A positive imbalance makes Vzz more positive, but uneven p orbitals, which aren't counted, often outweigh it.", "The isomer shift is against Ir metal, from the density at the nucleus by a straight line that is fitted to the measured shifts of 7 sites. So few sites make the known error itself unsure, and five of them are complex ions, which we calculated in salts of our own choice.", "The remaining notes are on the crystal's structure and ground state.", "The electrons with a U may settle in several states, and this is the lowest that a search found in this cell.", "The crystal comes out as a metal with its U, which suits insulators: a U favours moments, and an order of charges or orbitals that would open a gap can be missed."]}, "run_times": {"this_property": ["r²SCAN single point with electric field gradients (14 atoms, 1,152 k-points, spin-polarised): 70 s on 16 vCPUs (Intel Xeon).", "r²SCAN single point with electric field gradients on a coarser k-mesh as a check (14 atoms, 576 k-points, spin-polarised): 2.5 min on 4 vCPUs (Intel Xeon).", "r²SCAN single point (14 atoms, 72 k-points, spin-polarised): 29 s on 4 vCPUs (AMD EPYC).", "r²SCAN single point, 2 runs (14 atoms, 576 k-points, spin-polarised): 41 to 42 s each on 16 vCPUs (AMD EPYC).", "Together these used 53 vCPU-minutes."]}}